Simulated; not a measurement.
{"series": "Capture at the levels of As_Ga–Mg_Ga in zinc-blende GaAs", "what_changes": "the charge", "about": "These values are gathered from the members' own records, and the series may have further members that aren't given here. A pair of members is compared in the methods that have both. The methods disagree on it if two put it in opposite orders, each by more than any stated margin, and it's otherwise too close to tell if one is within that margin. Signs are counted likewise. A percentage is null where the mean size is within the margin. Agreement between methods doesn't show that they're right.", "quantities": [{"quantity": "the level above the valence band, in eV", "methods_and_checks": ["DFT, in supercells of 120 to 224 sites, with the screened hybrid HSE06, r²SCAN with 1/ε∞ of exact exchange (DD-r²SCAN), the middle-range hybrid HISS and plain r²SCAN. Each has its own band edges and its own curves, along the line between the two charges' minima. A small v is a vacancy. HSE06's levels passed their lab check, missing 55 measured ones, mostly in Si, Ge and GaN, by 0.13 eV on average (10% of the gap), while HISS's and r²SCAN's failed it. HSE06's differences within a host missed by 0.14 eV, nearly their own mean size, its only three in oxides were about 0.4 eV too shallow, and no gate oxide or silicon nitride was checked."], "members": [{"member": "(+1/0)", "HSE06": 0.72, "DD-r²SCAN": 0.65, "HISS": 0.92, "r²SCAN": 0.43}, {"member": "(0/-1)", "HSE06": 1.06, "HISS": 1.27, "r²SCAN": 0.8}]}, {"quantity": "the mean of the two charges' relaxation energies, in eV", "methods_and_checks": ["DFT, in supercells of 120 to 224 sites, with the screened hybrid HSE06, r²SCAN with 1/ε∞ of exact exchange (DD-r²SCAN), the middle-range hybrid HISS and plain r²SCAN. Each has its own band edges and its own curves, along the line between the two charges' minima. A small v is a vacancy. These missed their lab check: 20 in HSE06, mostly in GaN, were too large by 0.17 eV on average (53% of their mean), as an offset and not a factor, though changes within a host were good to 28%."], "members": [{"member": "(+1/0)"}, {"member": "(0/-1)"}]}, {"quantity": "the classical barrier to capturing an electron, in eV, where the level is in the gap and the curves give one under 2.5", "methods_and_checks": ["DFT, in supercells of 120 to 224 sites, with the screened hybrid HSE06, r²SCAN with 1/ε∞ of exact exchange (DD-r²SCAN), the middle-range hybrid HISS and plain r²SCAN. Each has its own band edges and its own curves, along the line between the two charges' minima. A small v is a vacancy. These missed their lab check: half of 16 in HSE06 were 0.12 to 2.3 eV where the measured activation energy is under 0.09, so a high one doesn't show that the real capture is slow."], "members": [{"member": "(+1/0)", "note": "r²SCAN's rests on an extended curve."}, {"member": "(0/-1)", "HSE06": 0.05, "DD-r²SCAN": 0.08, "r²SCAN": 0.0}]}, {"quantity": "the classical barrier to capturing a hole, in eV, where the level is in the gap and the curves give one under 2.5", "methods_and_checks": ["DFT, in supercells of 120 to 224 sites, with the screened hybrid HSE06, r²SCAN with 1/ε∞ of exact exchange (DD-r²SCAN), the middle-range hybrid HISS and plain r²SCAN. Each has its own band edges and its own curves, along the line between the two charges' minima. A small v is a vacancy. These missed their lab check: half of 16 in HSE06 were 0.12 to 2.3 eV where the measured activation energy is under 0.09, so a high one doesn't show that the real capture is slow."], "members": [{"member": "(+1/0)"}, {"member": "(0/-1)", "note": "HSE06's, DD-r²SCAN's and r²SCAN's rest on an extended curve."}]}]}